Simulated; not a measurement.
{"series": "the N vacancy in a stack of Si₂N₂O on Si(001), by its depth at interface 2, Si(001) under Si₂N₂O", "what_changes": "its depth, and with it the local bonds and strain, and the potential of any built-in field, which in a glass is an accident of this small cell", "about": "These values are gathered from the members' own records, and the series may have further members that aren't given here. A pair of members is compared in the methods that have both. The methods disagree on it if two put it in opposite orders, each by more than any stated margin, and it's otherwise too close to tell if one is within that margin. Signs are counted likewise. A percentage is null where the mean size is within the margin. Agreement between methods doesn't show that they're right.", "quantities": [{"quantity": "the level +1/0, in eV over the valence edge of Si", "methods_and_checks": ["Plane-wave PAW DFT, with waves that fade out about a cutoff of 510 eV and end at 561, the one k-point (¼, ¼, ¼) and 0.01 eV of Gaussian smearing. The meta-GGA r²SCAN and the screened hybrid HSE06 each relaxed all the atoms, at a fixed lattice. Each cell is a periodic stack of 200 to 350 atoms or so, and a charge's images are corrected for in a model of layered dielectrics. Each charge has the lowest form that a search found near that site with the charge kept at the defect. Where a level lies outside the stack's gap, one of its charges is only metastable, and may lie several eV over a form that gives its carrier to the bands. A layer's band edges are calculated apart, in the same functional on a k-mesh, and lined up by the potential at its inner atoms. They are the bulk material's, and lack a thin layer's confinement, though a monolayer's are those of the lone sheet. A crystal's have r²SCAN's shift from spin–orbit coupling, which nothing else has, and a glass's lie in the tails of its bands. Against 10 measured levels of dangling bonds at Si and SiC under SiO₂, HSE06 was 0.58 eV off on average (28% of the gap). That failed our check, as it did no better between like cases than predicting no change. On Si its +1/0 levels were on average 0.31 eV too low (28%), and its 0/−1 levels 0.13 eV too high (12%). On SiC those of a C adatom over a second-layer C, which may not be the measured centre, were 2.01 eV too high (62%). Against 46 measured levels of main-group defects in bulk crystals, placed in the middle of such stacks' channels, HSE06 gave a value for 43, and was 0.13 eV off on average (7% of the gap). That missed our marks, but beat predicting no change between like cases. Against 24 measured levels of transition metals placed likewise, HSE06 was 0.18 eV off on average (13% of the gap). That passed our check. Against 9 measured levels in insulators, which are less surely assigned, HSE06 gave a value for 7, and was 0.54 eV off on average (8% of the insulator's calculated gap), mostly too low. That missed our marks, but beat predicting no change between like cases. Against 36 measured valence offsets at insulators, HSE06 was 0.73 eV off on average (36% of their size), mostly too low. That missed our marks, but beat predicting no change between like cases. HSE06's isotropic hyperfine couplings were a median of 22% from 9 measured ones. That missed our marks, but beat predicting no change between like cases."], "members": [{"member": "4.6 Å into the amorphous Si₂N₂O from interface 2, Si(001) under Si₂N₂O (at N129, which was bonded to three Si)", "note": "In HSE06 these two charges are never the lowest together. In charge −1 the atoms ended in different forms in HSE06 and r²SCAN, so part of their difference is one of structure.", "HSE06": 1.91, "HISS": 2.08, "TASK": 1.6, "r²SCAN": 1.59}, {"member": "3.2 Å into the amorphous Si₂N₂O from interface 2, Si(001) under Si₂N₂O (at N127, which was bonded to three Si)", "note": "In HSE06 these two charges are never the lowest together.", "HSE06": 1.28, "HISS": 1.55, "r²SCAN": 0.8}, {"member": "2.6 Å into the amorphous Si₂N₂O from interface 2, Si(001) under Si₂N₂O (at N162, which was bonded to three Si)", "note": "In HSE06's charge +1, 0 and −1 a neighbouring O has moved into the vacant site and left its own, which makes another defect. "}, {"member": "1.7 Å into the amorphous Si₂N₂O from interface 2, Si(001) under Si₂N₂O (at N132, which was bonded to three Si)", "note": "In r²SCAN charge +1 lies 0.47 eV lower, by its relaxation alone, once the defect has moved to a site nearby, which isn't counted here.", "HSE06": 0.71, "HISS": 0.83, "TASK": 0.23, "r²SCAN": 0.28}, {"member": "0.7 Å into the amorphous Si₂N₂O from interface 2, Si(001) under Si₂N₂O (at N124, which was bonded to three Si)", "note": "In HSE06 these two charges are never the lowest together. In HSE06's charge +1, 0 and −1 a neighbouring O has moved into the vacant site and left its own, which makes another defect.", "HSE06": 1.2, "TASK": 0.96, "r²SCAN": 0.81}, {"member": "0.4 Å into the Si from interface 2, Si(001) under Si₂N₂O (at N135, which was bonded to three Si)", "note": "In HSE06 these two charges are never the lowest together. A cell of twice the area moves HSE06's energy of charge +2 by -0.18 eV, so the values aren't converged to better than that.", "HSE06": 1.35, "TASK": 1.01, "r²SCAN": 0.94}]}, {"quantity": "the level +1/−1, in eV over the valence edge of Si", "methods_and_checks": ["Plane-wave PAW DFT, with waves that fade out about a cutoff of 510 eV and end at 561, the one k-point (¼, ¼, ¼) and 0.01 eV of Gaussian smearing. The meta-GGA r²SCAN and the screened hybrid HSE06 each relaxed all the atoms, at a fixed lattice. Each cell is a periodic stack of 200 to 350 atoms or so, and a charge's images are corrected for in a model of layered dielectrics. Each charge has the lowest form that a search found near that site with the charge kept at the defect. Where a level lies outside the stack's gap, one of its charges is only metastable, and may lie several eV over a form that gives its carrier to the bands. A layer's band edges are calculated apart, in the same functional on a k-mesh, and lined up by the potential at its inner atoms. They are the bulk material's, and lack a thin layer's confinement, though a monolayer's are those of the lone sheet. A crystal's have r²SCAN's shift from spin–orbit coupling, which nothing else has, and a glass's lie in the tails of its bands. Against 10 measured levels of dangling bonds at Si and SiC under SiO₂, HSE06 was 0.58 eV off on average (28% of the gap). That failed our check, as it did no better between like cases than predicting no change. On Si its +1/0 levels were on average 0.31 eV too low (28%), and its 0/−1 levels 0.13 eV too high (12%). On SiC those of a C adatom over a second-layer C, which may not be the measured centre, were 2.01 eV too high (62%). Against 46 measured levels of main-group defects in bulk crystals, placed in the middle of such stacks' channels, HSE06 gave a value for 43, and was 0.13 eV off on average (7% of the gap). That missed our marks, but beat predicting no change between like cases. Against 24 measured levels of transition metals placed likewise, HSE06 was 0.18 eV off on average (13% of the gap). That passed our check. Against 9 measured levels in insulators, which are less surely assigned, HSE06 gave a value for 7, and was 0.54 eV off on average (8% of the insulator's calculated gap), mostly too low. That missed our marks, but beat predicting no change between like cases. Against 36 measured valence offsets at insulators, HSE06 was 0.73 eV off on average (36% of their size), mostly too low. That missed our marks, but beat predicting no change between like cases. HSE06's isotropic hyperfine couplings were a median of 22% from 9 measured ones. That missed our marks, but beat predicting no change between like cases."], "members": [{"member": "4.6 Å into the amorphous Si₂N₂O from interface 2, Si(001) under Si₂N₂O (at N129, which was bonded to three Si)", "note": "In charge −1 the atoms ended in different forms in HSE06 and r²SCAN, so part of their difference is one of structure.", "HSE06": 1.37, "HISS": 1.61, "TASK": 1.2, "r²SCAN": 1.1}, {"member": "3.2 Å into the amorphous Si₂N₂O from interface 2, Si(001) under Si₂N₂O (at N127, which was bonded to three Si)", "HSE06": 1.08, "HISS": 1.33, "r²SCAN": 0.7}, {"member": "0.7 Å into the amorphous Si₂N₂O from interface 2, Si(001) under Si₂N₂O (at N124, which was bonded to three Si)", "note": "In HSE06's charge +1, 0 and −1 a neighbouring O has moved into the vacant site and left its own, which makes another defect.", "HSE06": 1.12, "HISS": 1.4, "TASK": 0.93, "r²SCAN": 0.81}, {"member": "0.4 Å into the Si from interface 2, Si(001) under Si₂N₂O (at N135, which was bonded to three Si)", "note": "A cell of twice the area moves HSE06's energy of charge +2 by -0.18 eV, so the values aren't converged to better than that.", "HSE06": 1.2, "HISS": 1.46, "TASK": 0.95, "r²SCAN": 0.87}]}, {"quantity": "the level 0/−1, in eV over the valence edge of Si", "methods_and_checks": ["Plane-wave PAW DFT, with waves that fade out about a cutoff of 510 eV and end at 561, the one k-point (¼, ¼, ¼) and 0.01 eV of Gaussian smearing. The meta-GGA r²SCAN and the screened hybrid HSE06 each relaxed all the atoms, at a fixed lattice. Each cell is a periodic stack of 200 to 350 atoms or so, and a charge's images are corrected for in a model of layered dielectrics. Each charge has the lowest form that a search found near that site with the charge kept at the defect. Where a level lies outside the stack's gap, one of its charges is only metastable, and may lie several eV over a form that gives its carrier to the bands. A layer's band edges are calculated apart, in the same functional on a k-mesh, and lined up by the potential at its inner atoms. They are the bulk material's, and lack a thin layer's confinement, though a monolayer's are those of the lone sheet. A crystal's have r²SCAN's shift from spin–orbit coupling, which nothing else has, and a glass's lie in the tails of its bands. Against 10 measured levels of dangling bonds at Si and SiC under SiO₂, HSE06 was 0.58 eV off on average (28% of the gap). That failed our check, as it did no better between like cases than predicting no change. On Si its +1/0 levels were on average 0.31 eV too low (28%), and its 0/−1 levels 0.13 eV too high (12%). On SiC those of a C adatom over a second-layer C, which may not be the measured centre, were 2.01 eV too high (62%). Against 46 measured levels of main-group defects in bulk crystals, placed in the middle of such stacks' channels, HSE06 gave a value for 43, and was 0.13 eV off on average (7% of the gap). That missed our marks, but beat predicting no change between like cases. Against 24 measured levels of transition metals placed likewise, HSE06 was 0.18 eV off on average (13% of the gap). That passed our check. Against 9 measured levels in insulators, which are less surely assigned, HSE06 gave a value for 7, and was 0.54 eV off on average (8% of the insulator's calculated gap), mostly too low. That missed our marks, but beat predicting no change between like cases. Against 36 measured valence offsets at insulators, HSE06 was 0.73 eV off on average (36% of their size), mostly too low. That missed our marks, but beat predicting no change between like cases. HSE06's isotropic hyperfine couplings were a median of 22% from 9 measured ones. That missed our marks, but beat predicting no change between like cases."], "members": [{"member": "4.6 Å into the amorphous Si₂N₂O from interface 2, Si(001) under Si₂N₂O (at N129, which was bonded to three Si)", "note": "In HSE06 these two charges are never the lowest together. In charge −1 the atoms ended in different forms in HSE06 and r²SCAN, so part of their difference is one of structure.", "HSE06": 0.83, "TASK": 0.79, "r²SCAN": 0.61}, {"member": "3.2 Å into the amorphous Si₂N₂O from interface 2, Si(001) under Si₂N₂O (at N127, which was bonded to three Si)", "note": "In HSE06 these two charges are never the lowest together.", "HSE06": 0.88, "HISS": 1.11, "TASK": 0.4, "r²SCAN": 0.61}, {"member": "2.6 Å into the amorphous Si₂N₂O from interface 2, Si(001) under Si₂N₂O (at N162, which was bonded to three Si)", "note": "In HSE06's charge +1, 0 and −1 a neighbouring O has moved into the vacant site and left its own, which makes another defect. "}, {"member": "1.7 Å into the amorphous Si₂N₂O from interface 2, Si(001) under Si₂N₂O (at N132, which was bonded to three Si)", "note": "In r²SCAN charge +1 lies 0.47 eV lower, by its relaxation alone, once the defect has moved to a site nearby, which isn't counted here.", "HSE06": 1.07, "HISS": 1.34, "TASK": 1.1, "r²SCAN": 0.87}, {"member": "0.7 Å into the amorphous Si₂N₂O from interface 2, Si(001) under Si₂N₂O (at N124, which was bonded to three Si)", "note": "In HSE06 these two charges are never the lowest together. In HSE06's charge +1, 0 and −1 a neighbouring O has moved into the vacant site and left its own, which makes another defect.", "HSE06": 1.04, "HISS": 1.42, "TASK": 0.9, "r²SCAN": 0.82}, {"member": "0.4 Å into the Si from interface 2, Si(001) under Si₂N₂O (at N135, which was bonded to three Si)", "note": "In HSE06 these two charges are never the lowest together. A cell of twice the area moves HSE06's energy of charge +2 by -0.18 eV, so the values aren't converged to better than that.", "HSE06": 1.04, "HISS": 1.35, "TASK": 0.89, "r²SCAN": 0.8}]}, {"quantity": "the formation energy of charge +1, in eV, with atoms exchanged with their elements and the Fermi level at the valence edge of Si", "methods_and_checks": ["Plane-wave PAW DFT, with waves that fade out about a cutoff of 510 eV and end at 561, the one k-point (¼, ¼, ¼) and 0.01 eV of Gaussian smearing. The meta-GGA r²SCAN and the screened hybrid HSE06 each relaxed all the atoms, at a fixed lattice. Each cell is a periodic stack of 200 to 350 atoms or so, and a charge's images are corrected for in a model of layered dielectrics. Each charge has the lowest form that a search found near that site with the charge kept at the defect. Where a level lies outside the stack's gap, one of its charges is only metastable, and may lie several eV over a form that gives its carrier to the bands. A layer's band edges are calculated apart, in the same functional on a k-mesh, and lined up by the potential at its inner atoms. They are the bulk material's, and lack a thin layer's confinement, though a monolayer's are those of the lone sheet. A crystal's have r²SCAN's shift from spin–orbit coupling, which nothing else has, and a glass's lie in the tails of its bands. Against 10 measured levels of dangling bonds at Si and SiC under SiO₂, HSE06 was 0.58 eV off on average (28% of the gap). That failed our check, as it did no better between like cases than predicting no change. On Si its +1/0 levels were on average 0.31 eV too low (28%), and its 0/−1 levels 0.13 eV too high (12%). On SiC those of a C adatom over a second-layer C, which may not be the measured centre, were 2.01 eV too high (62%). Against 46 measured levels of main-group defects in bulk crystals, placed in the middle of such stacks' channels, HSE06 gave a value for 43, and was 0.13 eV off on average (7% of the gap). That missed our marks, but beat predicting no change between like cases. Against 24 measured levels of transition metals placed likewise, HSE06 was 0.18 eV off on average (13% of the gap). That passed our check. Against 9 measured levels in insulators, which are less surely assigned, HSE06 gave a value for 7, and was 0.54 eV off on average (8% of the insulator's calculated gap), mostly too low. That missed our marks, but beat predicting no change between like cases. Against 36 measured valence offsets at insulators, HSE06 was 0.73 eV off on average (36% of their size), mostly too low. That missed our marks, but beat predicting no change between like cases. HSE06's isotropic hyperfine couplings were a median of 22% from 9 measured ones. That missed our marks, but beat predicting no change between like cases."], "members": [{"member": "4.6 Å into the amorphous Si₂N₂O from interface 2, Si(001) under Si₂N₂O (at N129, which was bonded to three Si)", "note": "In charge −1 the atoms ended in different forms in HSE06 and r²SCAN, so part of their difference is one of structure.", "HISS": 1.12}, {"member": "3.2 Å into the amorphous Si₂N₂O from interface 2, Si(001) under Si₂N₂O (at N127, which was bonded to three Si)", "HSE06": 2.75, "HISS": 2.91, "r²SCAN": 3.3}, {"member": "2.6 Å into the amorphous Si₂N₂O from interface 2, Si(001) under Si₂N₂O (at N162, which was bonded to three Si)", "note": "In HSE06's charge +1, 0 and −1 a neighbouring O has moved into the vacant site and left its own, which makes another defect. ", "HSE06": 2.55, "HISS": 2.74, "r²SCAN": 2.99}, {"member": "1.7 Å into the amorphous Si₂N₂O from interface 2, Si(001) under Si₂N₂O (at N132, which was bonded to three Si)", "note": "In r²SCAN charge +1 lies 0.47 eV lower, by its relaxation alone, once the defect has moved to a site nearby, which isn't counted here.", "HSE06": 2.79, "HISS": 3.03, "r²SCAN": 3.23}, {"member": "0.7 Å into the amorphous Si₂N₂O from interface 2, Si(001) under Si₂N₂O (at N124, which was bonded to three Si)", "note": "In HSE06's charge +1, 0 and −1 a neighbouring O has moved into the vacant site and left its own, which makes another defect.", "HSE06": 0.72, "HISS": 0.82}, {"member": "0.4 Å into the Si from interface 2, Si(001) under Si₂N₂O (at N135, which was bonded to three Si)", "note": "A cell of twice the area moves HSE06's energy of charge +2 by -0.18 eV, so the values aren't converged to better than that.", "HISS": 1.4, "r²SCAN": 1.72}]}, {"quantity": "the formation energy of charge 0, in eV, with atoms exchanged with their elements", "methods_and_checks": ["Plane-wave PAW DFT, with waves that fade out about a cutoff of 510 eV and end at 561, the one k-point (¼, ¼, ¼) and 0.01 eV of Gaussian smearing. The meta-GGA r²SCAN and the screened hybrid HSE06 each relaxed all the atoms, at a fixed lattice. Each cell is a periodic stack of 200 to 350 atoms or so, and a charge's images are corrected for in a model of layered dielectrics. Each charge has the lowest form that a search found near that site with the charge kept at the defect. Where a level lies outside the stack's gap, one of its charges is only metastable, and may lie several eV over a form that gives its carrier to the bands. A layer's band edges are calculated apart, in the same functional on a k-mesh, and lined up by the potential at its inner atoms. They are the bulk material's, and lack a thin layer's confinement, though a monolayer's are those of the lone sheet. A crystal's have r²SCAN's shift from spin–orbit coupling, which nothing else has, and a glass's lie in the tails of its bands. Against 10 measured levels of dangling bonds at Si and SiC under SiO₂, HSE06 was 0.58 eV off on average (28% of the gap). That failed our check, as it did no better between like cases than predicting no change. On Si its +1/0 levels were on average 0.31 eV too low (28%), and its 0/−1 levels 0.13 eV too high (12%). On SiC those of a C adatom over a second-layer C, which may not be the measured centre, were 2.01 eV too high (62%). Against 46 measured levels of main-group defects in bulk crystals, placed in the middle of such stacks' channels, HSE06 gave a value for 43, and was 0.13 eV off on average (7% of the gap). That missed our marks, but beat predicting no change between like cases. Against 24 measured levels of transition metals placed likewise, HSE06 was 0.18 eV off on average (13% of the gap). That passed our check. Against 9 measured levels in insulators, which are less surely assigned, HSE06 gave a value for 7, and was 0.54 eV off on average (8% of the insulator's calculated gap), mostly too low. That missed our marks, but beat predicting no change between like cases. Against 36 measured valence offsets at insulators, HSE06 was 0.73 eV off on average (36% of their size), mostly too low. That missed our marks, but beat predicting no change between like cases. HSE06's isotropic hyperfine couplings were a median of 22% from 9 measured ones. That missed our marks, but beat predicting no change between like cases."], "members": [{"member": "4.6 Å into the amorphous Si₂N₂O from interface 2, Si(001) under Si₂N₂O (at N129, which was bonded to three Si)", "note": "In charge −1 the atoms ended in different forms in HSE06 and r²SCAN, so part of their difference is one of structure.", "HSE06": 2.88, "HISS": 3.2, "r²SCAN": 3.0}, {"member": "3.2 Å into the amorphous Si₂N₂O from interface 2, Si(001) under Si₂N₂O (at N127, which was bonded to three Si)", "HSE06": 4.04, "HISS": 4.45, "r²SCAN": 4.1}, {"member": "2.6 Å into the amorphous Si₂N₂O from interface 2, Si(001) under Si₂N₂O (at N162, which was bonded to three Si)", "note": "In HSE06's charge +1, 0 and −1 a neighbouring O has moved into the vacant site and left its own, which makes another defect. "}, {"member": "1.7 Å into the amorphous Si₂N₂O from interface 2, Si(001) under Si₂N₂O (at N132, which was bonded to three Si)", "note": "In r²SCAN charge +1 lies 0.47 eV lower, by its relaxation alone, once the defect has moved to a site nearby, which isn't counted here.", "HSE06": 3.5, "HISS": 3.86, "r²SCAN": 3.51}, {"member": "0.7 Å into the amorphous Si₂N₂O from interface 2, Si(001) under Si₂N₂O (at N124, which was bonded to three Si)", "note": "In HSE06's charge +1, 0 and −1 a neighbouring O has moved into the vacant site and left its own, which makes another defect.", "HSE06": 1.92, "HISS": 2.21, "r²SCAN": 2.04}, {"member": "0.4 Å into the Si from interface 2, Si(001) under Si₂N₂O (at N135, which was bonded to three Si)", "note": "A cell of twice the area moves HSE06's energy of charge +2 by -0.18 eV, so the values aren't converged to better than that.", "HSE06": 2.59, "HISS": 2.96, "r²SCAN": 2.66}]}, {"quantity": "the formation energy of charge −1, in eV, with atoms exchanged with their elements and the Fermi level at the valence edge of Si", "methods_and_checks": ["Plane-wave PAW DFT, with waves that fade out about a cutoff of 510 eV and end at 561, the one k-point (¼, ¼, ¼) and 0.01 eV of Gaussian smearing. The meta-GGA r²SCAN and the screened hybrid HSE06 each relaxed all the atoms, at a fixed lattice. Each cell is a periodic stack of 200 to 350 atoms or so, and a charge's images are corrected for in a model of layered dielectrics. Each charge has the lowest form that a search found near that site with the charge kept at the defect. Where a level lies outside the stack's gap, one of its charges is only metastable, and may lie several eV over a form that gives its carrier to the bands. A layer's band edges are calculated apart, in the same functional on a k-mesh, and lined up by the potential at its inner atoms. They are the bulk material's, and lack a thin layer's confinement, though a monolayer's are those of the lone sheet. A crystal's have r²SCAN's shift from spin–orbit coupling, which nothing else has, and a glass's lie in the tails of its bands. Against 10 measured levels of dangling bonds at Si and SiC under SiO₂, HSE06 was 0.58 eV off on average (28% of the gap). That failed our check, as it did no better between like cases than predicting no change. On Si its +1/0 levels were on average 0.31 eV too low (28%), and its 0/−1 levels 0.13 eV too high (12%). On SiC those of a C adatom over a second-layer C, which may not be the measured centre, were 2.01 eV too high (62%). Against 46 measured levels of main-group defects in bulk crystals, placed in the middle of such stacks' channels, HSE06 gave a value for 43, and was 0.13 eV off on average (7% of the gap). That missed our marks, but beat predicting no change between like cases. Against 24 measured levels of transition metals placed likewise, HSE06 was 0.18 eV off on average (13% of the gap). That passed our check. Against 9 measured levels in insulators, which are less surely assigned, HSE06 gave a value for 7, and was 0.54 eV off on average (8% of the insulator's calculated gap), mostly too low. That missed our marks, but beat predicting no change between like cases. Against 36 measured valence offsets at insulators, HSE06 was 0.73 eV off on average (36% of their size), mostly too low. That missed our marks, but beat predicting no change between like cases. HSE06's isotropic hyperfine couplings were a median of 22% from 9 measured ones. That missed our marks, but beat predicting no change between like cases."], "members": [{"member": "4.6 Å into the amorphous Si₂N₂O from interface 2, Si(001) under Si₂N₂O (at N129, which was bonded to three Si)", "note": "In charge −1 the atoms ended in different forms in HSE06 and r²SCAN, so part of their difference is one of structure.", "HSE06": 3.71, "HISS": 4.35, "r²SCAN": 3.6}, {"member": "3.2 Å into the amorphous Si₂N₂O from interface 2, Si(001) under Si₂N₂O (at N127, which was bonded to three Si)", "HSE06": 4.92, "HISS": 5.56, "r²SCAN": 4.71}, {"member": "2.6 Å into the amorphous Si₂N₂O from interface 2, Si(001) under Si₂N₂O (at N162, which was bonded to three Si)", "note": "In HSE06's charge +1, 0 and −1 a neighbouring O has moved into the vacant site and left its own, which makes another defect. "}, {"member": "1.7 Å into the amorphous Si₂N₂O from interface 2, Si(001) under Si₂N₂O (at N132, which was bonded to three Si)", "note": "In r²SCAN charge +1 lies 0.47 eV lower, by its relaxation alone, once the defect has moved to a site nearby, which isn't counted here.", "HSE06": 4.57, "HISS": 5.19, "r²SCAN": 4.38}, {"member": "0.7 Å into the amorphous Si₂N₂O from interface 2, Si(001) under Si₂N₂O (at N124, which was bonded to three Si)", "note": "In HSE06's charge +1, 0 and −1 a neighbouring O has moved into the vacant site and left its own, which makes another defect.", "HSE06": 2.96, "HISS": 3.62, "r²SCAN": 2.86}, {"member": "0.4 Å into the Si from interface 2, Si(001) under Si₂N₂O (at N135, which was bonded to three Si)", "note": "A cell of twice the area moves HSE06's energy of charge +2 by -0.18 eV, so the values aren't converged to better than that.", "HSE06": 3.63, "HISS": 4.32}]}]}